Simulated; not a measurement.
{"step": "Ru(acac)2(CO)2* → Ru(CH3C(O)CHC(CH2)O)(acac)(CO)2* + H*", "covered_by": "O*, 12 in the cell, or 7.5 a nm²", "abbreviations": {"acac": "acetylacetonate, C5H7O2"}, "face": "Ru(0001)", "about": "Part of a network of reactions for the thermal atomic layer deposition of Ru on itself. The slab was cut from the crystal at rev-vdW-DF2's lattice (a = 2.711, c = 4.276 Å), and is 6.4 Å thick, with its lowest 50% of atoms held. In rev-vdW-DF2's tests of this slab with Cl, CO and an adatom, a finer k-mesh than the energies' moved an energy of adsorption by up to 0.01 eV (0.5%), a wider cell (where the site was the same) by 0.01 eV (0.6%), and more held layers by 0.07 eV (3.3%), where the percentages are of those energies' mean size.", "method": "Plane-wave PAW DFT in our DFT code. rev-vdW-DF2 made the structures and vibrations, from starts that learned potentials proposed, and r²SCAN+rVV10, optB88-vdW and RPBE are single points on those structures. optB88-vdW is close kin to rev-vdW-DF2, so their agreement shows little. RPBE has no dispersion, so it binds large fragments too weakly, to the slab and to each other. A star marks what is adsorbed. Energies are electronic, with no zero-point energy unless they say so. PET-MAD ran with D3 dispersion. The slab is Ru100, with its lowest 50 atoms held, in a cell of 1.59 nm² by 27.5 Å, with a dipole correction. Its k-mesh is 2×2 shifted for structures and 3×3 shifted for energies, which are extrapolated from a Gaussian smearing of 0.2 eV. Each energy had a search for lower electronic states. rev-vdW-DF2's also tested for a magnet, and the other methods have spin only where it found one. In a bond or a structure the slab's atoms are marked (s) and the layer's (l), and z is from the slab's highest atom under the layer alone. Atoms count as bonded within 1.22 times the sum of their covalent radii plus 0.1 Å, and hollows of different stacking aren't told apart. Wavenumbers are with the slab held still, so by the reduced mass the stretch of a bond to one of its atoms is too low, by up to about half where that atom is much the lighter. The layer is held still too, so the stretch of a heavy atom's bond to one of its light atoms can be several times too low. The layer's copies are spectators, and whatever the equation names is added to them. Every structure has that same count, which stay whole on the slab but are arranged anew, and its energy is taken against the layer alone, as its own search arranged it, which needn't be the lowest way. What is added can squeeze the spectators into the rest of a small cell, which can cost more than on a wide face at this coverage. Only a metal atom that is added, bare or in a complex, may bond to spectators, and not if one of its ligands is their like. Any other bond to one counts as another species, and so as another step. Whether such a layer would form, or last at a process's temperature, isn't tested here. Each reactant and product is at its lowest found, in a cell of its own with the whole layer. But Ru(acac)2(CO)2* was sought by landing the free molecule, so a lower form may lie behind a barrier. A path may pass through such a form, and the values still count from the given one.", "the_layer_alone_in_rev-vdW-DF2": {"copies_by_their_bonds": {"O to 3 Ru": 12}}, "search": "The learned potential PET-MAD began 18 scans and 40 guesses with the bonds half made, tried tops in 64 further arrangements of the spectators, and refined the lowest. DFT tried 2 of its lowest paths, and a lower one may exist. Moves between sites, of the spectators too, are taken to be faster than the step.", "known_errors": ["Against 15 barriers of small molecules on Ru, Rh, Ir and NiAl, derived from measurements (three are those of functionals that match molecular beams, one of them RPBE), the mean absolute error was 0.41 eV (46% of the mean size) in rev-vdW-DF2, 0.50 (55%) in r²SCAN+rVV10, 0.35 (39%) in optB88-vdW and 0.16 (18%) in RPBE. On average rev-vdW-DF2 put the 7 from the gas 0.56 eV (77%) too low, the 5 splittings on the surface 0.29 eV (31%) too low and the 3 recombinations 0.28 eV (22%) too high. In rev-vdW-DF2, 29 differences between them of over 0.2 eV (0.87 on average) were 58% off, and 86% had the right sign. So rev-vdW-DF2 missed our pass mark (0.2 eV and 25%, with differences under 50% off and 85% right in sign). RPBE met it. Trends between faces are barely tested. No measured case had a halogen, a precursor or a large ligand, or was on Mo or a silicide.", "In all 26 whole reactions that were checked against tabulated enthalpies (of metal halides, carbonyls and RuO₄), all four methods put the way from the gaseous precursor to the film too far uphill, by a mean 1.6 to 1.9 eV a molecule (47% to 57% of the mean size). Their spread doesn't show this error, and how it's shared among the steps is unknown.", "That check is of clean faces. Among spectators only two values were checked, water's binding among O on Ru and CO's barrier to burning among O on Rh (with 0.44 of a layer, against the measured 0.5), and the mean absolute error was 0.18 eV (20% of the mean size) in rev-vdW-DF2, 0.33 (37%) in r²SCAN+rVV10, 0.18 (21%) in optB88-vdW and 0.27 (30%) in RPBE. These are too few for a pass.", "A lower arrangement may exist. A fragment that is no step's reactant has seldom had such a start.", "Of 161 random states and tops on covered faces, a search twice as long from another seed found one lower by over 0.1 eV for 29 (18%), by 1.12 eV at most, and only a higher one for 25. It found one for 1 of the 2 that had none.", "In 14 random cases with no spin in the narrower cells, VASP's r²SCAN+rVV10 gave the saddles' heights over their two ends within 0.008 eV of this program's on average (1.0% of their mean size), and 0.04 eV at worst."], "outcome": "The top is a saddle that was converged on DFT's forces, with a negative curvature along its mode. DFT relaxations from its two sides gave the structures before and after it. Those could stop at 0.05 eV/Å, so either may be a shelf and no true minimum.", "top_above_the_reactants_eV": {"covered": {"rev-vdW-DF2": 0.12, "r²SCAN+rVV10": 0.11, "optB88-vdW": 0.19, "RPBE": 0.21, "range": "0.10 eV, 63% of their mean size (0.08 eV without RPBE)"}, "clean": {"rev-vdW-DF2": 0.04, "r²SCAN+rVV10": 0.05, "optB88-vdW": 0.07, "RPBE": 0.06}}, "top_above_the_free_molecule_eV": {"covered": {"rev-vdW-DF2": -1.84, "r²SCAN+rVV10": -2.57, "optB88-vdW": -1.77, "RPBE": 1.94, "range": "4.51 eV, 222% of their mean size (0.80 eV without RPBE)", "signs": "differ, but only by RPBE's"}, "clean": {"rev-vdW-DF2": -2.84, "r²SCAN+rVV10": -3.65, "optB88-vdW": -2.69, "RPBE": 0.58}}, "rise_of_the_top_from_the_clean_face_eV": {"rev-vdW-DF2": 1.0, "r²SCAN+rVV10": 1.08, "optB88-vdW": 0.93, "RPBE": 1.35, "range": "0.42 eV, 39% of their mean size (0.15 eV without RPBE)", "signs": "agree"}, "rates": {"about": "By transition-state theory, at kT/h over the highest in free energy of the top and the two sides, with no tunnelling, diffusion or count of equivalent paths. Where two fragments meet, a constant is per site, and is to be multiplied by both coverages. The adsorbate's atoms vibrate harmonically on a rigid slab, with imaginary modes and those under 50 cm⁻¹ raised to that, which understates the entropy of what is loosely bound. They leave out the layer's own vibrations and the entropy of its arrangements. The products apart have no energy here, so no rise to them is counted.", "°C": [200, 300, 400], "forward": {"rev-vdW-DF2_zero_point_change_to_the_top_eV": -0.1, "rev-vdW-DF2_prefactor_over_the_top_at_300_°C_per_s": "4.7e+12", "log10_rate_constant_per_s": {"rev-vdW-DF2": [12.4, 12.5, 12.6], "r²SCAN+rVV10": [12.6, 12.6, 12.7], "optB88-vdW": [11.7, 11.9, 12.1], "RPBE": [11.5, 11.7, 11.9], "range": [1.1, 0.9, 0.8], "range_without_RPBE": [0.9, 0.7, 0.6]}}, "from_the_gas": {"about": "Of an ideal gas that is trapped at every collision, and then either leaves or takes this step, on 15 sites a nm². It assumes a free way to where the path begins, which may be a ready hole in the layer, so the real chance may be orders of magnitude lower.", "collisions_per_site_and_s_at_10_Pa": [4300.0, 3900.0, 3600.0], "log10_chance_per_collision_if_the_way_in_is_free": {"rev-vdW-DF2": [0.0, 0.0, 0.0], "r²SCAN+rVV10": [0.0, 0.0, 0.0], "optB88-vdW": [0.0, 0.0, 0.0], "RPBE": [-28.8, -25.3, -22.9], "range": [28.8, 25.3, 22.9], "range_without_RPBE": [0.0, 0.0, 0.0]}}}, "in_rev-vdW-DF2": {"apart": {"Ru(acac)2(CO)2*": "Ru to 1 Ru; O to 1 Ru (×3); C to 1 Ru (×2); H to 1 Ru; C to 2 Ru"}, "along_the_path": {"before": {"eV_against_the_top_on_the_structures_mesh": -0.14, "parting_C11–H13_Å": 1.15, "bonded": "Ru to 1 Ru; O to 1 Ru (×3); C to 1 Ru (×2); H to 1 Ru; C to 2 Ru"}, "top": {"eV_against_the_top_on_the_structures_mesh": 0.0, "parting_C11–H13_Å": 1.46, "bonded": "Ru to 1 Ru; O to 1 Ru (×3); C to 1 Ru (×3); H to 1 Ru; C to 2 Ru"}, "after": {"eV_against_the_top_on_the_structures_mesh": -0.39, "parting_C11–H13_Å": 2.2, "bonded": "Ru to 1 Ru; O to 1 Ru (×3); C to 1 Ru (×2); H to 3 Ru; C to 2 Ru"}}, "at_the_top": {"bonds_to_the_slab_Å": {"Ru1–Ru(s)": [2.91], "O7–Ru(s)": [2.14], "C8–Ru(s)": [2.22], "C10–Ru(s)": [2.5], "C11–Ru(s)": [2.29], "H13–Ru(s)": [1.71], "O15–Ru(s)": [2.09], "C32–Ru(s)": [1.95, 2.54], "O33–Ru(s)": [2.26]}, "own_bonds_Å": {"C2–C6": 1.5, "Ru1–O7": 2.13, "C6–O7": 1.34, "C6–C8": 1.43, "C8–C10": 1.46, "C10–C11": 1.46, "Ru1–O15": 2.14, "C10–O15": 1.35, "C16–C20": 1.5, "Ru1–O21": 2.07, "C20–O21": 1.29, "C20–C22": 1.4, "C22–C24": 1.41, "C24–C25": 1.5, "Ru1–O29": 2.04, "C24–O29": 1.28, "Ru1–C30": 1.84, "C30–O31": 1.15, "Ru1–C32": 2.07, "C32–O33": 1.22}, "bader_charge_e": -0.57, "bader_charges_e": {"Ru1": 1.25, "C2": 0.03, "C6": 0.59, "O7": -1.07, "C8": -0.11, "C10": 0.53, "C11": -0.12, "O15": -1.07, "C16": 0.02, "C20": 0.72, "O21": -1.08, "C22": -0.04, "C24": 0.75, "C25": 0.02, "O29": -1.05, "C30": 0.98, "O31": -1.08, "C32": 0.6, "O33": -1.07}, "work_function_eV": {"the_layer_alone": 6.06, "with_it": 4.59}, "wavenumbers_cm-1": "830i 38 44 51 64 67 81 86 98 103 113 117 150 163 171 196 201 217 244 251 260 266 283 284 294 324 332 369 380 401 408 415 430 437 440 466 507 515 536 541 555 565 601 603 625 648 675 678 775 823 870 874 896 931 939 976 989 999 1009 1014 1020 1079 1089 1123 1181 1222 1258 1270 1288 1340 1343 1348 1383 1396 1405 1408 1413 1419 1424 1432 1442 1511 1538 1542 1707 2004 2915 2949 2950 2976 3006 3012 3013 3044 3056 3058 3061 3063 3119", "to_the_nearest_spectators_Å": ["H26–O(l) 2.55", "H12–O(l) 2.59", "H14–O(l) 2.69"], "structure_Å": "Ru1 0.00 0.00 2.76; C2 4.02 0.53 3.10; H3 5.00 0.03 3.04; H4 3.64 0.47 4.14; H5 4.13 1.59 2.84; C6 2.97 -0.14 2.27; O7 1.90 0.62 2.01; C8 3.01 -1.56 2.11; H9 3.89 -2.05 2.54; C10 1.83 -2.41 1.95; C11 1.91 -3.84 2.24; H12 1.00 -4.21 2.73; H13 1.90 -4.96 1.30; H14 2.84 -4.15 2.73; O15 0.60 -1.86 1.88; C16 2.08 -2.09 5.96; H17 2.33 -1.24 6.61; H18 2.98 -2.32 5.36; H19 1.83 -2.96 6.58; C20 0.95 -1.70 5.05; O21 1.21 -0.69 4.29; C22 -0.25 -2.41 5.06; H23 -0.31 -3.27 5.73; C24 -1.41 -2.06 4.35; C25 -2.65 -2.90 4.47; H26 -2.76 -3.48 3.54; H27 -2.61 -3.59 5.32; H28 -3.54 -2.25 4.55; O29 -1.55 -1.06 3.57; C30 -0.32 1.59 3.65; O31 -0.48 2.57 4.24; C32 -1.67 0.59 1.71; O33 -2.84 0.74 2.06; Ru(s) -0.71 0.70 0.02; Ru(s) 1.99 0.77 -0.12; Ru(s) 3.33 -1.53 -0.09; Ru(s) 1.98 -3.91 -0.05; Ru(s) 0.61 -1.60 -0.19; Ru(s) -3.42 0.75 -0.12; O(l) -2.05 -3.07 1.12; O(l) -0.72 -5.46 1.24; O(l) 4.65 -5.45 1.23"}}, "notes": ["In RPBE the reactant lies above the free molecule at this structure, so barriers and rates from that state mean little there."], "doubts": ["The barrier to getting through the layer from the gas has no estimate here, and may be what limits this step."], "run_times": ["a search for a fragment's layers with the learned potential PET-MAD (137 atoms): 3,325 s on 16 vCPUs (AMD EPYC).", "anneals by molecular dynamics, and relaxations with a learned potential, and not DFT (112 atoms): 113 s on one shared H100.", "relaxations with a learned potential, and not DFT (112 atoms): 1 s on one shared H100.", "rev-vdW-DF2 relaxation of a slab in our DFT code, 4 runs (112 atoms): 83 to 99 s each on 16 vCPUs (AMD EPYC).", "rev-vdW-DF2 single point on a slab in our DFT code, with a search for lower electronic states, 3 runs (112 atoms): 66 to 700 s each on 16 vCPUs (AMD EPYC).", "a search for a fragment's poses with the learned potential PET-MAD (133 atoms): 1,183 s on 16 vCPUs (AMD EPYC).", "a search for a step's saddles with the learned potential PET-MAD, 2 runs (133 to 145 atoms): 870 to 1,263 s each on 16 vCPUs (AMD EPYC).", "a search for a fragment's poses among spectators with the learned potential PET-MAD (145 atoms): 1,047 s on 16 vCPUs (Intel Xeon).", "rev-vdW-DF2 search for a saddle and its ends in our DFT code, with the learned potential PET-MAD choosing the steps (145 atoms): 1,510 s on 16 vCPUs (AMD EPYC).", "r²SCAN+rVV10 single point on a slab in our DFT code, with a search for lower electronic states, 2 runs (112 to 145 atoms): 411 to 1,054 s each on 16 vCPUs (AMD EPYC, Intel Xeon).", "optB88-vdW single point on a slab in our DFT code, with a search for lower electronic states, 2 runs (112 to 145 atoms): 93 to 329 s each on 16 vCPUs (AMD EPYC, Intel Xeon).", "RPBE single point on a slab in our DFT code, with a search for lower electronic states, 2 runs (112 to 145 atoms): 111 to 203 s each on 16 vCPUs (AMD EPYC).", "a run of our DFT code that needed more memory (145 atoms): 399 s on 16 vCPUs (AMD EPYC).", "rev-vdW-DF2 single point on a slab in our DFT code, with a search for lower electronic states (145 atoms): 521 s on 32 vCPUs (AMD EPYC).", "rev-vdW-DF2 force constants of an adsorbate by finite differences in our DFT code, 6 runs (145 atoms): 1,178 to 6,434 s each on 16 vCPUs (AMD EPYC, Intel Xeon)."]}